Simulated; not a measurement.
{"formula": "AgCd2AlO4", "space_group": "I-42m", "property": "point defect", "of": {"defect": "Cd vacancy"}, "method": {"name": "HSE06 supercell at one k-point, with the atoms held where r²SCAN left them after a search in PBEsol, and corrected for its size", "program": "VASP 6.6.1, with our DFT code for the band gap and the permittivities, and pydefect 0.10.1 for the correction", "known_error": "This sort of defect wasn't checked systematically, but donors' levels deeper than 0.1 eV were 0.3 eV from measured ones on average, and anion vacancies' 0.5 eV; it binds localised holes less deeply than our study in r²SCAN, by up to 2 eV in the widest gaps."}, "notes": ["Charges from +2 to −2 were calculated, in a supercell of 64 atoms whose images lie 10.2 Å apart. There, at one mean-value k-point, away from Γ, VASP relaxed 16 defect structures with PBEsol, and then, with r²SCAN, the best at each charge that the defect held. A relaxation stops, often at its first step in the second functional, once it is predicted to gain under 4 meV more in the first or 8 meV in the second, and that gain is counted. One that runs out of steps may have up to 50 meV left. The size correction (after Kumagai and Oba) uses a static permittivity of 9.7 to 19.1 by axis.", "At a charge of 0 or above, the vacancy's holes can bond the anions around it in many ways. So further starting structures brought those anions together, or moved one towards the empty site. The most promising new structures, if any, were also relaxed in r²SCAN, and count where it finds them clearly lower. A still lower one isn't ruled out.", "The remaining notes are on the crystal's structure and ground state.", "r²SCAN puts Cu's and Ag's filled d levels too high, so such a compound's gap is typically 0.8 to 1.5 eV too narrow, and can close."], "caution": "Some of these results are doubtful; see the notes after them.", "structure": {"cell": {"a": 5.116, "c": 8.756}, "sites": [["Ag", "2a", 0, 0, 0], ["Cd", "4d", 0, 0.5, 0.25], ["Al", "2b", 0, 0, 0.5], ["O", "8i", 0.2011, 0.2011, 0.3854]], "relaxed_in": "r²SCAN", "starting_structure": "a calculated one from the Alexandria database"}, "values": {"host_band_gap_eV": 1.36, "stable_charges": [0, -1, -2], "further_charges_may_be_stable": true, "transition_levels": [{"charges": "0/-1", "above_valence_band_eV": null, "below_conduction_band_eV": null}, {"charges": "-1/-2", "above_valence_band_eV": 0.84, "below_conduction_band_eV": 0.52}]}, "ground_state": {"method": "r²SCAN", "program": "our DFT code", "energy_above_hull_meV_per_atom": 93, "magnetic_order": "none"}, "notes_on_the_results": {"notes": ["VASP then ran HSE06 on two of the defect's structures and on the perfect cell, with the atoms held. Those are the states that were stable in r²SCAN or might become so, and the hybrid hasn't tested any other charge. The valence-band top is the perfect cell's highest level, moved by r²SCAN's step from its k-point to the true top, and the gap of 1.4 eV is HSE06's by our DFT code.", "As the Fermi level rises through the gap, the defect's charge goes from 0 to −1, then −2. (0/−1) isn't settled: at a charge of 0, a further hole may well be held like the one before it, but this method can't show by how much. (−1/−2) lies 0.84 eV above the valence-band top and 0.52 eV below the conduction-band bottom. It isn't known whether the defect can turn positive.", "Counting from the valence-band top, the study from r²SCAN's energies, in the same gap, has (0/−1) not settled; (−1/−2) at 1.21 eV. That study's energy at a charge of −1 isn't plain r²SCAN's, whose self-interaction tends to spread a carrier. The trapped hole's energy is taken from its orbital, as calculated in the same structure without that carrier.", "At a charge of −2, its 4 nearest O (at first 2.19 Å away) move about 0.1 Å outwards. At a charge of −1, with one unpaired electron and 62% of the atoms' spin on one Ag and one O, its 4 nearest O (at first 2.19 Å away) move about 0.15 Å outwards.", "With self-interaction taken out, the study in r²SCAN traps a hole 1.21 eV from the valence-band top, at a charge of −1. Methods can differ by half an eV or more on such a carrier, even on one structure.", "The study in r²SCAN has these doubts, which the hybrid hasn't tested. With the Fermi level at the valence-band top, Al on Cd's site and a distant vacancy of Al together cost 1.7 eV less, so there this vacancy may turn into such a pair. With the Fermi level at the valence-band top, Ag on Cd's site and a distant vacancy of Ag together cost 1.3 eV less, so there this vacancy may turn into such a pair."]}, "run_times": {"this_property": ["Our DFT code, r²SCAN single point (8 atoms, 75 k-points): 6 s on 4 vCPUs (AMD EPYC).", "Our DFT code, HSE06 single point with band energies (8 atoms, 147 k-points, bands at 2 k-points): 8.9 min on 16 vCPUs (AMD EPYC).", "Our DFT code, r²SCAN single point with band energies (8 atoms, 6×6×6 k-mesh, bands at 4 k-points): 7 s on 4 vCPUs (AMD EPYC).", "Our DFT code, r²SCAN DFPT Γ-point phonons, permittivity and Born charges with their ground state (8 atoms, 300 k-points, 9×9×9 k-mesh for the density and further k-points of its own for the field's response): 67 s on 16 vCPUs (AMD EPYC).", "Our DFT code, r²SCAN DFPT Γ-point phonons with their ground state (8 atoms, 12×12×12 k-mesh): 79 s on 16 vCPUs (AMD EPYC).", "pydefect, finite-size charge corrections, 22 runs: 2 to 4 s each on 4 vCPUs (AMD EPYC), summing to 54 s.", "Its runs, timed or not, include those on the perfect crystal, and the semilocal search for the defect's structures."]}}